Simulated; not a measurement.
{"formula": "Y3Sc2Zn3", "space_group": "Immm", "property": "orbital make-up of the electronic states", "method": {"name": "r²SCAN, with Löwdin's projections of the states", "program": "our DFT code", "known_error": "In our tests on 61 crystals, our DFT code and VASP agreed within 0.05 eV on a centre and 1 point on a share nine times in ten, but another choice of orbitals often changes a share by 10 to 60% of itself, and typically moves a centre by 0.1 eV, or by 0.3 for an early metal's d and 0.7 for a metal's p."}, "notes": ["Our DFT code projects the states on free atoms' orbitals, made orthogonal by Löwdin's method, and our own script averages over energy, so counts and shares are approximate.", "A shell's centre is the mean energy of the middle 80% of its filled states, over all its element's atoms, and its marks are the means around their 10% and 90% points. Its count includes its share of the bonds, so a formally empty shell has one too.", "In our tests against measurement (in arXiv:1505.05245 and arXiv:2007.11150), r²SCAN put the d states of Zn and Cd 1.6 to 3.2 eV too high.", "Energies are from the Fermi level, and states are counted down to −17 eV. A shell may have gaps between its marks, so its centre is a mean and needn't be a level. Weight in a distant band can pull a mark far out, and the centre too.", "Densities of states are of both spins, and are converged to about 5%, except beside narrow peaks and in dips. Those at the Fermi level are averaged over about 0.1 eV, so beside a steep edge they take in its tail.", "The rest of the states lies in shells that aren't named, such as most elements' outer s, or in no orbital, as between the atoms. Most metals' empty p shells aren't projected on, so their neighbours' counts and shares take in part of that weight.", "The d shells of Y and Sc are wide enough to take in part of the neighbours' states, so their weight in the filled states and at the Fermi level can be too high."], "values": {"filled_shells": {"Y 4d": {"electrons_per_atom": 2.4, "centre_eV": -1.56, "lower_mark_eV": -4.5, "upper_mark_eV": -0.2}, "Sc 3d": {"electrons_per_atom": 1.9, "centre_eV": -0.81, "lower_mark_eV": -2.5, "upper_mark_eV": -0.1}, "Zn 3d": {"electrons_per_atom": 9.9, "centre_eV": -7.14, "lower_mark_eV": -7.2, "upper_mark_eV": -7.0}}, "states_at_the_fermi_level_per_eV_per_atom": 1.19, "mean_states_per_eV_per_atom_in_ranges_from_the_fermi_level": {"−1.5 to 0 eV": 0.85, "−0.3 to 0 eV": 1.14, "0 to 0.3 eV": 0.95, "0 to 1.5 eV": 0.82}, "shares_at_the_fermi_level_percent": {"Y 4d": 46, "Sc 3d": 33, "Zn 3d": 1, "the rest": 20}, "states_at_the_fermi_level_per_eV_per_atom_of_its_element": {"Y 4d": 1.46, "Sc 3d": 1.57, "Zn 3d": 0.024}}, "structure": {"cell": {"a": 3.515, "b": 5.059, "c": 20.888}, "sites": [["Y", "2a", 0, 0, 0], ["Y", "4j", 0.5, 0, 0.3786], ["Sc", "4i", 0, 0, 0.2307], ["Zn", "2c", 0.5, 0.5, 0], ["Zn", "4j", 0.5, 0, 0.1233]], "relaxed_in": "r²SCAN", "starting_structure": "a calculated one from the Alexandria database"}, "ground_state": {"method": "r²SCAN", "program": "our DFT code", "energy_above_hull_meV_per_atom": 29, "magnetic_order": "none"}, "notes_on_the_results": {"notes": ["Within 1.5 eV of the Fermi level the density of states, per eV and atom and averaged over about 0.1 eV, is highest (1.65) at the upper end of that range. Within 1.5 eV of the Fermi level it is lowest (0.47) at +0.60 eV."]}, "run_times": {"this_property": ["Our DFT code, r²SCAN single point with density of states (8 atoms, 10×10×10 k-mesh, 19×19×19 k-mesh for the density of states): 65 s on 16 vCPUs (AMD EPYC)."]}}